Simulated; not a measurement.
{"formula": "Na3SbS4", "space_group": "P-42_1c", "property": "relaxed structure and ground state", "method": {"name": "OFR2", "program": "VASP 6.6.1", "in_general": "The crystal is relaxed with density functional theory in VASP, a plane-wave PAW code, using OFR2, a meta-GGA functional that takes the density's Laplacian in place of the orbitals' kinetic energy, with spin. DFT starts from a learned potential's guess (PET-MAD or PET-OMat) where that lies near the starting structure, and from the starting structure too where the guess goes far. A few collinear magnetic orders are tried wherever a moment survives, and the relaxation keeps the starting symmetry unless such an order lowers it. All this is at 0 K, for perfectly ordered crystals, without zero-point energy, spin–orbit coupling, a Hubbard U or long-range dispersion forces. VASP gives the energies, forces and stresses, and our own optimiser moves the atoms and the cell, with the stress corrected for the finite cutoff. In our tests 14 of 17 magnets with up to four atoms gave a result, for 4 to 38 core-hours each, and most larger ones hadn't after three hours on 16 CPUs. Its stress missed its energy's slope by enough to move the volumes of elemental H, Mn and Fe by 4 to 5%, and its forces on Zr were noisy by up to 0.08 eV/Å. Two elements that it doesn't take here converged in it to energies that seem too low by over 0.1 eV per atom, and a compound could do the same.", "caveats": ["In our tests this functional took one or more elements, which it isn't run on, to energies that seem too low by over 0.1 eV per atom. A compound could do the same."]}, "values": {"volume_Å3_per_atom": 22.42, "density_g_per_cm3": 2.95, "formation_energy_eV_per_atom": -0.833, "band_gap_eV": 2.07, "least_direct_gap_eV": 2.07, "magnetic_order": "none"}, "structure": {"cell": {"a": 7.053, "c": 7.213}, "sites": [["Na", "2a", 0, 0, 0], ["Na", "4d", 0, 0.5, 0.0684], ["Sb", "2b", 0, 0, 0.5], ["S", "8e", 0.1742, 0.2114, 0.3151]], "relaxed_in": "OFR2", "starting_structure": "a measured one from the Crystallography Open Database", "before_relaxation": {"space_group": "P-42_1c", "cell": {"a": 7.165, "c": 7.29}, "sites": [["Na", "2a", 0, 0, 0], ["Na", "4d", 0, 0.5, 0.0601], ["Sb", "2b", 0, 0, 0.5], ["S", "8e", 0.1724, 0.2056, 0.3171]]}}, "measured": ["Measured at an unlisted temperature: a = 7.165 Å and c = 7.290 Å (Gamo et al., ACS Applied Energy Materials, 2021; COD 4518779). The relaxed volume is 4.1% smaller. In the measured cell, the relaxed fractional coordinates put every atom within 0.07 Å of its measured place."], "notes_on_the_results": {"notes": ["Relaxed Na₃SbS₄: space group P-42_1c, 16 atoms in the primitive cell, 22.42 Å³ per atom, 2.95 g/cm³", "Neighbours: Na1 has 8 S (4 at 2.98 and 4 at 3.35 Å) [NaS₈ triangular dodecahedron]. Na2 has 6 S (2 at 2.87, 2 at 2.97 and 2 at 3.00 Å). Sb has 4 S at 2.35 Å [SbS₄ tetrahedron]. S has 1 Sb at 2.35 Å and 5 Na at 2.87 to 3.35 Å. The shortest Na–Na distance is 3.56 Å and Na–Sb 3.56 Å.", "Formation energy: −0.833 eV per atom, from bcc Na (space group Im-3m), rhombohedral Sb (space group R-3m) and orthorhombic S₈ (space group Fddd).", "Magnetism: no moments survive from a start with parallel spins.", "Band gap (OFR2): 2.07 eV, direct, at Γ."]}, "run_times": {"this_calculation": ["VASP, OFR2 single point (16 atoms, 3×3×3 k-mesh, spin-polarised, light settings): 4.1 min on 4 vCPUs (AMD EPYC).", "VASP, OFR2 single point (16 atoms, 54 k-points): 3.4 min on 16 vCPUs (AMD EPYC).", "The learned potential PET-OMat, finite-difference Hessian to precondition DFT's relaxation (16 atoms): 17 s on 4 vCPUs (Intel Xeon).", "VASP, OFR2 relaxation (16 atoms, 3×3×3 k-mesh, 3 steps): 4.7 min on 16 vCPUs (AMD EPYC).", "VASP, OFR2 single point with band energies (16 atoms, 36 k-points, bands at 45 k-points): 5.4 min on 16 vCPUs (AMD EPYC).", "Together these used 3.9 vCPU-hours."]}}